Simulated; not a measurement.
{"formula": "SrMgPd2Ga2", "space_group": "P-3m1", "property": "Bader charges", "method": {"name": "r²SCAN, with Bader's analysis of the density", "program": "our DFT code", "known_error": "In our tests on over 100 crystals, our DFT code's and VASP's mean charges of an element differed by 0.01 e in the median, and by about 0.3 e at most, in perchlorates, where our DFT code's match a calculation with all the electrons."}, "notes": ["A Bader charge is not an oxidation state: in a salt it's usually smaller, and in an alloy it also counts how the atoms share the space.", "Our own script averages the atoms' charges, and gives any maximum of the density on a bond between two like atoms of a non-metal or metalloid to those atoms.", "Electrons between the atoms, as in an electride, count as an atom's unless the density has a maximum there."], "values": {"mean_charges_e": {"Sr": 1.41, "Mg": 1.59, "Pd": -1.29, "Ga": -0.21}, "mean_basin_volumes_Å3": {"Sr": 20.5, "Mg": 5.9, "Pd": 26.7, "Ga": 21.4}}, "structure": {"cell": {"a": 4.396, "c": 7.331}, "sites": [["Sr", "1a", 0, 0, 0], ["Mg", "1b", 0, 0, 0.5], ["Pd", "2d", "1/3", "2/3", 0.3346], ["Ga", "2d", "1/3", "2/3", 0.696]], "relaxed_in": "r²SCAN", "starting_structure": "a calculated one from the Alexandria database"}, "ground_state": {"method": "r²SCAN", "program": "our DFT code", "energy_above_hull_meV_per_atom": 6, "magnetic_order": "none"}, "run_times": {"this_property": ["Our DFT code, r²SCAN single point with Bader charges (6 atoms, 847 k-points): 17 s on 4 vCPUs (AMD EPYC)."]}}